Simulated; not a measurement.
{"formula": "CaLa2Zn8", "space_group": "Immm", "property": "relaxed structure and formation energy", "method": {"name": "r²SCAN", "program": "dft", "known_error": "On alloys and other crystals with few anions or none in our tests, it missed measured formation enthalpies by 0.05 eV per atom and volumes by 1.5% on average. Its competing phases and elements may have used any of our builds. Put on one zero, their energies agreed within 0.13 meV per atom in nine of ten, but about one magnetic run in fifty ended in another state."}, "notes": ["A learned potential took the relaxation's first steps, and DFT finished it. No distortion of lower symmetry was looked for, except any that an order of spins or orbitals brings, so the crystal may be unstable against one.", "The hull is built from a list of measured and predicted phases of these elements, in the same method. Most of those were relaxed by a learned potential and then loosely by DFT, which in a few left the potential's cell as it was.", "The states at the Fermi level are averaged over about 0.1 eV.", "A label such as Zn1 counts that element's sites, in the structure's order.", "The formation energy is relative to fcc Ca, double hcp La and hcp Zn.", "Our list of phases has no other structure of this formula, so none was compared."], "values": {"formation_energy_eV_per_atom": -0.325, "energy_above_hull_meV_per_atom": 40, "cohesive_energy_eV_per_atom": 2.3, "band_gap_eV": 0.0, "states_at_fermi_level_per_eV_per_atom": 0.59, "unenhanced_sommerfeld_coefficient_mJ_per_K2_per_mol_of_atoms": 1.38, "density_g_per_cm3": 6.07, "volume_Å3_per_atom": 20.93, "magnetic_order": "none", "dimensions_of_bonding": 3, "is_polar": false, "nearest_neighbours_Å": {"Zn–Zn": 2.49, "Ca–Zn": 3.12, "La–Zn": 3.12}, "neighbours": {"Ca": "14 Zn (2 at 3.12, 4 at 3.15 and 8 at 3.49 Å)", "La": "14 Zn at 3.12 to 3.59 Å", "Zn1": "3 Zn (1 at 2.49 and 2 at 2.54 Å), 2 Ca at 3.15 Å and 4 La at 3.34 Å", "Zn2": "6 Zn (4 at 2.69 and 2 at 2.93 Å), 1 Ca at 3.12 Å and 4 La (2 at 3.12 and 2 at 3.59 Å)", "Zn3": "5 Zn at 2.50 to 2.93 Å, 3 La (2 at 3.16 and 1 at 3.18 Å) and 2 Ca at 3.49 Å"}, "lowest_mixture_of_other_formulas": [{"formula": "CaLaZn4", "space_group": "Imm2", "share_of_atoms": 0.545, "formation_energy_eV_per_atom": -0.359, "structure_is_from": "OQMD"}, {"formula": "LaZn4", "space_group": "Cmcm", "share_of_atoms": 0.455, "formation_energy_eV_per_atom": -0.372, "structure_is_from": "the Materials Project"}], "energy_above_that_mixture_meV_per_atom": 40}, "structure": {"cell": {"a": 4.509, "b": 6.897, "c": 14.805}, "sites": [["Ca", "2a", 0, 0, 0], ["La", "4j", 0.5, 0, 0.3563], ["Zn", "4h", 0, 0.1803, 0.5], ["Zn", "4i", 0, 0, 0.2105], ["Zn", "8l", 0, 0.3185, 0.3412]], "relaxed_in": "r²SCAN", "before_relaxation": {"source": "a calculated one from the Alexandria database", "space_group": "Immm", "cell": {"a": 4.566, "b": 6.909, "c": 14.891}, "sites": [["Ca", "2a", 0, 0, 0], ["La", "4j", 0.5, 0, 0.3587], ["Zn", "4h", 0, 0.183, 0.5], ["Zn", "4i", 0, 0, 0.2132], ["Zn", "8l", 0, 0.3152, 0.3387]]}}, "notes_on_the_results": {"notes": ["The relaxed crystal is itself among the listed phases, one from Alexandria.", "No lower state came from starting with parallel or opposed spins."]}, "run_times": {"relaxation_and_ground_state": ["The learned potential PET-MAD, first guess at the structure, which DFT may not use (11 atoms): 12 s on 4 vCPUs (Intel Xeon).", "r²SCAN single point, 8 runs (11 atoms): from 9 s (135 k-points, light settings) to 28 s (135 k-points, spin-polarised, light settings) on 4 vCPUs (AMD EPYC), summing to 2.3 min.", "r²SCAN single point, 5 runs: from 12 s (11 atoms, 432 k-points) to 77 s (22 atoms, 120 k-points, spin-polarised, light settings) on 16 vCPUs (AMD EPYC), summing to 2.2 min.", "r²SCAN relaxation (11 atoms, 200 k-points, 5 steps): 12 s on 16 vCPUs (AMD EPYC).", "r²SCAN single point with band energies (11 atoms, 192 k-points, bands at 175 k-points): 13 s on 16 vCPUs (AMD EPYC).", "Together these used 52 vCPU-minutes."]}}